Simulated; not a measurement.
{"formula": "Ca6ZnGa3", "space_group": "P2_1/m", "property": "plasma frequency and Fermi velocity", "method": {"name": "r²SCAN", "program": "The DFT code and BoltzTraP2 26.3.1", "known_error": "In our tests on 28 metals, its plasma frequencies missed the measured ones by 13% in the median and were mostly too high, most of all in the magnets Fe and FeSn, at 1.7 and 2.6 times the measured."}, "notes": ["BoltzTraP2 interpolated the bands from 801 irreducible k-points. The sums over the Fermi surface are at 300 K, without spin–orbit coupling. The plasma frequency is Drude's, unscreened. All electrons are taken to have one mean free path λ, which isn't calculated. Correlations that make electrons heavier are left out."], "structure": {"cell": {"a": 9.208, "b": 5.191, "c": 12.031, "beta": 111.44}, "sites": [["Ca", "2e", 0.0206, 0.25, 0.4106], ["Ca", "2e", 0.2508, 0.25, 0.9988], ["Ca", "2e", 0.3661, 0.25, 0.6407], ["Ca", "2e", 0.3799, 0.25, 0.3625], ["Ca", "2e", 0.6617, 0.25, 0.1742], ["Ca", "2e", 0.8335, 0.25, 0.8332], ["Zn", "2e", 0.5439, 0.25, 0.9061], ["Ga", "2e", 0.0823, 0.25, 0.7228], ["Ga", "2e", 0.7457, 0.25, 0.5314], ["Ga", "2e", 0.9714, 0.25, 0.1288]], "relaxed_in": "r²SCAN", "starting_structure": "a calculated one from the Alexandria database"}, "values": {"plasma_frequency_eV": 1.52, "rms_fermi_velocity_1e5_m_per_s": 2.74, "resistivity_times_mean_free_path_1e-16_ohm_m2": 61.2, "lowest_plasma_frequency_eV": 1.1, "highest_plasma_frequency_eV": 1.89, "resistivity_times_mean_free_path_along_best_axis_1e-16_ohm_m2": 40.2, "resistivity_times_mean_free_path_along_worst_axis_1e-16_ohm_m2": 113}, "ground_state": {"method": "r²SCAN", "program": "dft", "energy_above_hull_meV_per_atom": 70, "magnetic_order": "none"}, "notes_on_the_results": {"notes": ["The plasma frequency is 1.89 eV along b, 1.47 at 6° from a and 1.10 at 6° from the normal to the ab plane, with a root mean square of 1.52. On their own k-mesh, these sums have 0.32 states per eV and atom at the Fermi level.", "The resistivity times λ is 40.2 × 10⁻¹⁶ Ω m² along b, 65.1 at 6° from a and 113 at 6° from the normal to the ab plane, with a harmonic mean of 61.2."]}, "run_times": {"this_property": ["r²SCAN single point with band energies, 7 runs (20 atoms, 96 k-points): from 28 s (bands at 314 k-points) to 2.5 min (bands at 801 k-points) on 16 vCPUs, summing to 8.3 min.", "BoltzTraP2, band interpolation and Boltzmann transport, 4 runs (20 atoms, 9 bands): from 3 s (44 irreducible k-points) to 4 s (801 irreducible k-points) on 4 vCPUs (AMD EPYC), summing to 13 s.", "Together these used 2.2 vCPU-hours."]}}